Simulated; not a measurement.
{"formula": "MgZnGeO4", "space_group": "P4_122", "property": "electric field gradients and quadrupole couplings", "method": {"name": "r²SCAN", "program": "dft", "known_error": "In our tests on 74 crystals, 83 quadrupole couplings of various elements lay typically 10% from the measured ones, and within 25% four times in five, though small ones can be far off."}, "notes": ["The gradients are for atoms at rest. Vzz is the tensor's principal value of largest size. A coupling is the size of eQVzz/h, for the isotope's tabulated quadrupole moment Q (Stone, IAEA, INDC(NDS)-0833, 2021). A site's number counts its element's sites in the structure's order.", "The remaining notes are on the crystal's structure and ground state.", "The gap in r²SCAN is typically 20 to 30% too narrow, by our tests."], "caution": "Some of these results are doubtful; see the notes after them.", "values": {"sites": {"Mg": {"Vzz_1e21_V_per_m2": 1.02, "asymmetry": 0.05, "isotope": "25Mg", "quadrupole_coupling_size_MHz": 4.92, "highest_NQR_line_MHz": 1.48}, "Zn": {"Vzz_1e21_V_per_m2": 3.09, "asymmetry": 0.04, "Vzz_axis": "at 53° to its shortest bond (to O)", "isotope": "67Zn", "quadrupole_coupling_size_MHz": 9.13, "highest_NQR_line_MHz": 2.74}, "Ge": {"Vzz_1e21_V_per_m2": 0.26, "asymmetry": 0.98, "isotope": "73Ge", "quadrupole_coupling_size_MHz": 1.22, "highest_NQR_line_MHz": 0.187}, "O1": {"Vzz_1e21_V_per_m2": 11.3, "asymmetry": 0.17, "isotope": "17O", "quadrupole_coupling_size_MHz": 6.97, "highest_NQR_line_MHz": 2.08}, "O2": {"Vzz_1e21_V_per_m2": 11.1, "asymmetry": 0.18, "isotope": "17O", "quadrupole_coupling_size_MHz": 6.87, "highest_NQR_line_MHz": 2.05}}}, "structure": {"cell": {"a": 5.86, "c": 8.291}, "sites": [["Mg", "4a", 0, 0.2515, 0], ["Zn", "4b", 0.5, 0.2509, 0], ["Ge", "4c", 0.2478, 0.2478, 0.375], ["O", "8d", 0.0015, 0.2467, 0.2491], ["O", "8d", 0.2468, 0.5022, 0.0027]], "relaxed_in": "r²SCAN", "starting_structure": "a calculated one from the Open Quantum Materials Database"}, "ground_state": {"method": "r²SCAN", "program": "dft", "energy_above_hull_meV_per_atom": 33, "magnetic_order": "none"}, "notes_on_the_results": {"notes": ["Among the atoms of Zn, Vzz lies along 4 different directions.", "Where the asymmetry is near 1, Vzz's sign and axis say little.", "The remaining notes are on the crystal's structure and ground state.", "The crystal lies 33 meV per atom above another structure of this formula, one from OQMD in space group P4_122 too but with its atoms arranged differently."]}, "run_times": {"this_property": ["r²SCAN single point with electric field gradients (28 atoms, 150 k-points): 42 s on 4 vCPUs (Intel Xeon)."]}}